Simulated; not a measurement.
{"property": "capture of carriers at a defect's level", "host": "β-Ga₂O₃", "formula": "Ga2O3", "space_group": "C2/m", "defect": "Na on a site of Ga", "symbol": "Na_Ga", "level": "(+2/+1)", "lies_on": "site 2 of Ga's 2 kinds (6 O at a mean 2.00 Å in the crystal)", "series": ["Capture at the levels of Na_Ga in β-Ga₂O₃", "Capture at the (+2/+1) level of Na_Ga in β-Ga₂O₃, alone and with a neighbouring defect", "Capture at the (+2/+1) level of defects on a site of Ga in β-Ga₂O₃", "Capture at the (+2/+1) level of Na on a cation's site, in several hosts"], "method": "Every value is calculated by DFT, and not measured, in our plane-wave PAW DFT code. Each is under its method's name: the screened hybrid HSE06; DD-r²SCAN, which is r²SCAN with a share of 1/ε∞ = 0.265 of unscreened exact exchange; the middle-range hybrid HISS; or plain r²SCAN, whose gap is too narrow. The cell has 170 sites, on r²SCAN's lattice, with one mean-value k-point and smooth cutoffs centred on 510 eV (HSE06 and HISS) and 540 eV (DD-r²SCAN and r²SCAN). Each charge's start came from a search of many sites, shapes and spins in r²SCAN and HSE06. HSE06 relaxed those starts. To find two states that a downhill path joins, one charge's structure is then given the other charge and relaxed. Each method relaxed both states at those spins, and followed each along the line through the minima, with closed shells kept unpolarised. Lower electronic states were searched for at both minima's structures, and not at the other points. The points take a looser SCF tolerance than the default, which moved a test's energy by under 0.2 meV. Where the carrier leaves its orbital on the defect, the difference of the two curves is extended as a straight line. Levels have Kumagai and Oba's correction (Phys. Rev. B 89, 195205), and count from that method's own band edges. The ions beyond the cell are added, as a second vibration that a point charge displaces, to the relaxation energies, Huang–Rhys factors, light, barriers and cross-sections. Cross-sections follow Alkauskas, Yan and Van de Walle (Phys. Rev. B 90, 075202), on each method's anharmonic curves. All take HSE06's electron–phonon coupling with the bands within 26 meV of the edge, uncorrected for the cell's charge, and a point charge's Sommerfeld factor at HSE06's harmonic mean mass. That analysis is by our own code. There is no spin–orbit coupling, dispersion term, vibrational entropy or narrowing of the gap by vibrations.", "lab_check": {"result": "This kind missed most of the marks that were set before it was compared with measurements. Only its levels passed. The figures are HSE06's, mostly for Si, Ge and GaN, and no gate oxide or silicon nitride was checked.", "levels": "Passed in HSE06 and DD-r²SCAN, and missed in the other two. 55 of 57 were found, and missed by 0.13 eV on average (10% of the gap), and by up to 0.67. DD-r²SCAN's missed by 0.13, HISS's by 0.18 and r²SCAN's by 0.28. Differences within a host missed by 0.14 eV, which is 90% of their mean size, though those over 0.2 eV had the right sign in 93% of pairs. The only three in oxides (Ga₂O₃ and ZnO) were all about 0.4 eV too shallow (34 to 71% of their depth). HSE06's gaps of GaN and AlN are 8% too narrow, and the other hybrids' 5 to 16% too wide. Oxides' gaps may be further off.", "relaxation_energies": "Missed. 20 were too large by 0.17 eV on average (53% of the measured mean), as an offset and not a factor, and the other hybrids' were larger still. In GaN about 0.07 eV of that comes from how the measured ones are defined. Changes within a host were good to 28%, and those over 0.1 eV had the right sign in 96% of pairs. Ten phonon energies were 37% too low, largely as they leave out the ions beyond the cell.", "light": "Missed. All 16 energies were too low, by 0.45 eV on average (17%; DD-r²SCAN's missed by 12% and HISS's by 11%) and by up to 1.3 in ZnO, though changes over 0.2 eV within a host all had the right sign. Ten widths in GaN were within 11% on average, but their order was unreliable.", "cross_sections": "Missed badly. 30 of 44 got a value. The 16 that release under three times their relaxation energy were off by a median factor of 10, and by up to 10⁵. The other 14 were off by a median factor of about 6,000, and by up to 10¹⁰ or more, nearly all too low, as were all 7 at attractive centres.", "barriers": "Missed. The cross-sections' own had a value for only 11, which missed by 0.02 eV on average, or as much as their size. Of the 16 classical barriers on the curves, 8 were under 0.1 eV, and the rest were 0.12 to 2.3 eV. So a high barrier or a small cross-section here doesn't show that the real capture is slow."}, "known_error": "A random sample, of 69 levels of 25 defects, was repeated in HSE06 in a cell about twice as large, at one k-point. In gaps over 2 eV the levels moved by 0.3% of the gap on average, the relaxation energies by 1.5% of their mean and the barriers by 5% of theirs. In narrower gaps those were 1.3%, 7% and 27%, the last mostly in a few cases. Cross-sections typically moved under twofold, but at worst by over 10⁵ (in Ge). By the later, fuller set of those repeats, about one in nine distances between the minima, and one in seven Huang–Rhys factors, moved by 10% or more. Searching 26 crossings in all coordinates changed their barriers by about 20% of their mean, and lowered 5 by over 0.1 eV. In a small cell, VASP's HSE06 repeated 172 sums of the two relaxation energies to 0.3% of their mean in the wider gaps, and to 0.5% in the narrower. In one more it ended in another electronic state, and was 55% higher. A barrier that rests on an extended curve is rough. Searching 47 defects again, with three times the random moves, found a state that was over 0.1 eV lower at 5 of their 154 stable charges (3%), all in oxides.", "definitions": "Q is the mass-weighted distance along the straight line from the higher charge's minimum (x = 0) to the lower's (x = 1). A charge's relaxation energy is its energy at the other's structure above its own minimum. Its phonon energy is from the cell's curvature along Q about that minimum, and its Huang–Rhys factor counts the phonons in its relaxation. A barrier on the curves is the least classical energy at which the two states meet, with the carrier at its band's edge. Tunnelling or a crossing off the line can make a real activation energy far lower, and a repulsive centre's field adds to it. Marcus's is (released − λ)²/4λ, for the mean relaxation energy λ, where the two are within twofold. A capture is inverted if it releases more than the final charge's relaxation energy. Light's energies are vertical ones, between the level and that band's edge. They're given where they lie in the gap and both charges keep the carrier on the defect, and don't show that it glows. A width is at half height, for a Gaussian. It takes one vibration along the line for all those in the cell, and so is narrower than they would give wherever soft and stiff ones both take part. A cross-section is for direct capture by many phonons alone, into one final structure, and is the coefficient over √(3kT/m), with the density-of-states mass. It leaves out capture through excited or hydrogen-like states, other vibrations, Auger capture and light, so a real one can be far larger. The carrier is taken to be in its band, though many oxides trap holes by themselves. A host's atom between the sites, with an empty site beside it, has sometimes just swung aside by about 1 Å, with its bonds whole. A small v is a vacancy.", "notes_with_values_in_HSE06_unless_they_name_another_method": ["In this host HSE06 traps a hole with no defect, about 0.24 eV from its band's edge. So a defect binds one only by as much as its level is deeper than that.", "Some of these results are doubtful; see the notes after them."], "band_gap_eV": {"HSE06": 4.21, "DD-r²SCAN": 5.54, "HISS": 5.39, "r²SCAN": 3.02}, "level_above_valence_band_eV": {"HSE06": 0.55, "DD-r²SCAN": 1.3, "HISS": 1.08, "r²SCAN": -0.13}, "distance_between_the_minima_u½Å": {"HSE06": 2.43, "DD-r²SCAN": 2.47, "HISS": 2.5, "r²SCAN": 1.97}, "longest_move_of_an_atom_Å": {"HSE06": 0.24, "DD-r²SCAN": 0.18, "HISS": 0.17, "r²SCAN": 0.16}, "part_of_each_relaxation_energy_from_ions_beyond_the_cell_eV": 0.3, "states": [{"charge": 2, "net_spin_μB": 2, "structure_in_HSE06": "One Na lies on a 6-fold site of Ga, with 6 O at 2.16 to 2.54 Å. Of the host's other atoms, these have drawn together: O–O from 3.10 to 1.46 Å. Of the host's other atoms, these have drawn apart: O–Ga from 1.94 to 2.89 Å.", "relaxation_is_a_rough_one_from_an_extended_curve_in": "r²SCAN", "relaxation_energy_eV": {"HSE06": 0.98, "DD-r²SCAN": 1.17, "HISS": 1.24, "r²SCAN": 0.5}, "phonon_energy_meV": {"HSE06": 34, "DD-r²SCAN": 34, "HISS": 35, "r²SCAN": 26}, "Huang_Rhys_factor": {"HSE06": 24.0, "DD-r²SCAN": 29.0, "HISS": 31.0, "r²SCAN": 12.0}}, {"charge": 1, "net_spin_μB": 1, "structure_in_HSE06": "One Na lies on a 6-fold site of Ga, with 6 O at 2.11 to 2.58 Å. Of the host's other atoms, these have drawn together: O–O from 3.10 to 1.46 Å. Of the host's other atoms, these have drawn apart: O–Ga from 1.94 to 2.91 Å.", "relaxation_energy_eV": {"HSE06": 1.18, "DD-r²SCAN": 1.33, "HISS": 1.39, "r²SCAN": 0.72}, "phonon_energy_meV": {"HSE06": 37, "DD-r²SCAN": 39, "HISS": 40, "r²SCAN": 28}, "Huang_Rhys_factor": {"HSE06": 28.0, "DD-r²SCAN": 30.0, "HISS": 31.0, "r²SCAN": 19.0}}], "electron_capture": {"reaction": "Na_Ga(+2) + e⁻ → Na_Ga(+1)", "centre": "attractive", "energy_released_eV": {"HSE06": 3.66, "DD-r²SCAN": 4.25, "HISS": 4.31, "r²SCAN": 3.15}, "barrier_rests_on_an_extended_curve_in": "HSE06, DD-r²SCAN, HISS and r²SCAN", "Marcus's_barrier_eV": {"HSE06": 1.54, "DD-r²SCAN": 1.78, "HISS": 1.71, "r²SCAN": "over 2.5"}, "emitted_light_eV": {"HSE06": 2.48, "DD-r²SCAN": 2.91, "HISS": 2.93, "r²SCAN": 2.43}, "its_width_at_0_K_eV": {"HSE06": 0.5, "DD-r²SCAN": 0.59, "HISS": 0.6, "r²SCAN": 0.47}, "absorbed_light_that_frees_the_carrier_eV": {"DD-r²SCAN": 5.42}, "doubts_on_the_cross_section": "In HSE06 the capture releases over three times its relaxation energy, where one vibration gives far too little, and other routes usually take over. An attractive centre often captures much faster through its hydrogen-like states.", "direct_multiphonon_cross_section_at_300_K_cm²": {"HSE06": "under 1e-24", "DD-r²SCAN": "under 1e-24", "HISS": "under 1e-24", "r²SCAN": "under 1e-24"}, "in_HSE06": {"coupling_eV_per_u½Å": 0.005, "coupling_taken_at": "Na_Ga(+1)", "Sommerfeld_factor_at_300_K": 15.0}}, "hole_capture": {"reaction": "Na_Ga(+1) + h⁺ → Na_Ga(+2)", "centre": "repulsive", "energy_released_eV": {"HSE06": 0.55, "DD-r²SCAN": 1.3, "HISS": 1.08, "r²SCAN": -0.13}, "barrier_rests_on_an_extended_curve_in": "DD-r²SCAN", "barrier_on_the_curves_eV": {"HSE06": 0.06, "DD-r²SCAN": 0.0, "HISS": 0.01}, "Marcus's_barrier_eV": {"HSE06": 0.07, "DD-r²SCAN": 0.0, "HISS": 0.01, "r²SCAN": 0.23}, "emitted_light_eV": {"DD-r²SCAN": 0.12}, "absorbed_light_that_frees_the_carrier_eV": {"HSE06": 1.73, "DD-r²SCAN": 2.63, "HISS": 2.47, "r²SCAN": 0.59}, "doubts_on_the_cross_section": "A point charge overstates the repulsion of so heavy or weakly screened a carrier.", "direct_multiphonon_cross_section_at_300_K_cm²": {"HSE06": 6.2e-21, "DD-r²SCAN": 5.4e-20, "HISS": 4.4e-20, "r²SCAN": 3.9e-24}, "its_range_among_the_hybrids_in_decades": 0.9, "in_HSE06": {"coupling_eV_per_u½Å": 0.012, "coupling_taken_at": "Na_Ga(+2)", "Sommerfeld_factor_at_300_K": 1.4e-05, "coefficient_at_300_K_cm³_per_s": 3.7e-14, "cross_section_cm²": {"150 K": 1.3e-22, "450 K": 4.1e-20}, "its_activation_energy_near_300_K_eV": 0.13}}, "agreement_between_methods": {"the_level_lies": {"in the gap's lower half": "HSE06, DD-r²SCAN and HISS", "outside the gap": "r²SCAN"}, "the_lower_barrier_on_the_curves_is": {"the hole's": "HSE06, DD-r²SCAN, HISS and r²SCAN"}, "the_electron's_capture_is": {"inverted": "HSE06, DD-r²SCAN, HISS and r²SCAN"}, "the_hole's_capture_is": {"not inverted": "HSE06, HISS and r²SCAN", "inverted": "DD-r²SCAN"}, "range_of_λ_among_the_hybrids_as_percent_of_its_mean": 19}, "atoms_in_HSE06": {"orbital_that_takes_the_carrier": "By Löwdin's projections at x = 0.5 and one k-point, which can make like atoms differ, it has 63% on O2 (mostly p) and 17% on O7 (mostly p), and 2% on the half of the atoms that is furthest from the defect.", "bonds_and_near_distances_that_change_most_Å_from_+2_to_+1": ["O2–O7 2.46 → 2.86", "Ga1–O2 1.888 → 1.781", "Ga3–O2 1.886 → 1.780", "O2–Na1 2.194 → 2.105", "O7–Ga5 2.006 → 1.941", "Ga4–O6 2.072 → 2.018", "Ga2–O7 1.887 → 1.843"], "columns": "atom | place at x = 0, in Å from the defect's middle | move to x = 1, in Å | moments at x = 0 and 1, in μB | Bader charges likewise", "nearest_atoms": ["Na1 | 0.00 0.00 0.00 | -0.05 0.00 0.06 | 0.01 0.01 | 0.87 0.87", "O1 | 1.96 0.06 0.90 | -0.02 0.00 0.01 | 0.00 0.00 | -1.36 -1.36", "O2 | -2.19 0.06 -0.17 | 0.07 0.00 -0.15 | 0.70 0.01 | -0.86 -1.34", "O3 | -0.24 -1.63 1.50 | -0.01 -0.01 0.04 | 0.00 0.00 | -1.34 -1.34", "O4 | 0.36 1.85 -1.22 | -0.03 -0.03 0.00 | 0.83 0.83 | -0.78 -0.78", "O5 | -0.24 1.76 1.52 | -0.01 0.01 0.03 | 0.01 0.01 | -1.33 -1.34", "O6 | -1.18 0.04 -2.85 | -0.01 0.00 -0.17 | 0.04 0.01 | -1.31 -1.32", "O7 | -2.52 0.08 2.27 | -0.05 0.00 0.23 | 0.20 0.00 | -1.22 -1.33", "Ga1 | -3.12 -1.54 -0.53 | 0.08 0.09 -0.01 | 0.01 0.00 | 1.98 1.97", "Ga2 | -1.57 1.64 2.76 | -0.02 -0.02 0.02 | 0.00 0.00 | 1.98 1.98", "Ga3 | -3.13 1.66 -0.52 | 0.08 -0.09 -0.01 | 0.01 0.00 | 1.98 1.98", "Ga4 | -3.15 0.06 -3.46 | 0.00 0.00 0.02 | 0.00 0.00 | 2.05 2.04", "Ga5 | -4.52 0.07 2.19 | 0.04 0.00 0.00 | 0.00 0.00 | 2.05 2.05"]}, "curves_in_HSE06": {"columns": "x | Q in u½Å | the cell's energy in eV above its own minimum, of Na_Ga(+2) | of Na_Ga(+1). Brackets mark a point that the curve leaves out, as one charge's electrons are changing their state there or before it, and a dash one that wasn't obtained.", "points": ["-1.65 | -4.01 | 2.633 | –", "-1.25 | -3.03 | 1.424 | –", "-0.84 | -2.05 | 0.616 | –", "-0.43 | -1.04 | 0.151 | (1.383)", "0.00 | 0.00 | 0.000 | 0.885", "0.25 | 0.61 | 0.049 | 0.528", "0.50 | 1.22 | 0.191 | 0.237", "0.75 | 1.82 | 0.413 | 0.060", "1.00 | 2.43 | 0.685 | 0.000", "1.38 | 3.36 | (0.996) | 0.140", "1.79 | 4.36 | – | 0.600", "2.21 | 5.38 | – | 1.400", "2.65 | 6.45 | – | 2.601"]}, "host_crystal": {"primitive_cell_Å": ["0.0000 3.0398 0.0000", "-1.3888 0.0000 5.6410", "6.1283 -1.5199 0.0022"], "supercell_matrix": [[-2, -2, -1], [-4, 1, 0], [1, -1, -2]], "nearest_image_Å": 12.6, "means_over_directions_in_r²SCAN": {"optical_permittivity": 3.78, "static_permittivity": 11.0, "mean_longitudinal_optical_phonon_meV": 80}, "masses_of_one_band_and_valley_in_HSE06": {"electron": {"density_of_states": 0.27, "harmonic_mean": 0.27}, "hole": {"density_of_states": 3.7, "harmonic_mean": 3.6}}}, "notes_on_the_results": {"notes_with_values_in_HSE06_unless_they_name_another_method": ["In r²SCAN the level lies outside the gap, so one of the two charges would give up its carrier to a band."]}, "run_times": ["HSE06 relaxation and search for lower electronic states in our DFT code, 3 runs (170 atoms): 35 to 42 s each on one H100.", "HSE06 in our DFT code: both charges' relaxations, the points of both curves, and the searches for lower electronic states (170 atoms): 268 s on one H100.", "HSE06 relaxation of the perfect supercell, and band edges in the primitive cell, in our DFT code (170 atoms): 19 s on one H200.", "HSE06 electron–phonon couplings with the band edges in our DFT code (170 atoms): 241 s on one H100.", "DD-r²SCAN in our DFT code: both charges' relaxations, the points of both curves, and the searches for lower electronic states (170 atoms): 379 s on one H100.", "DD-r²SCAN relaxation of the perfect supercell, and band edges in the primitive cell, in our DFT code (170 atoms): 17 s on one H200.", "HISS in our DFT code: both charges' relaxations, the points of both curves, and the searches for lower electronic states (170 atoms): 368 s on one H100.", "HISS relaxation of the perfect supercell, and band edges in the primitive cell, in our DFT code (170 atoms): 51 s on one H200.", "r²SCAN in our DFT code: both charges' relaxations, the points of both curves, and the searches for lower electronic states (170 atoms): 1,514 s on 32 vCPUs (AMD EPYC 9755).", "r²SCAN relaxation of the perfect supercell, and band edges in the primitive cell, in our DFT code (170 atoms): 20 s on 32 vCPUs (AMD EPYC)."]}